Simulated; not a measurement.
{"formula": "SrAu4Si2", "space_group": "Cmmm", "property": "plasma frequency and Fermi velocity", "method": {"name": "r²SCAN", "program": "The DFT code and BoltzTraP2 26.3.1", "known_error": "In our tests on 28 metals, its plasma frequencies missed the measured ones by 13% in the median and were mostly too high, most of all in the magnets Fe and FeSn, at 1.7 and 2.6 times the measured."}, "notes": ["BoltzTraP2 interpolated the bands from 1708 irreducible k-points. The sums over the Fermi surface are at 300 K, without spin–orbit coupling. The plasma frequency is Drude's, unscreened. All electrons are taken to have one mean free path λ, which isn't calculated. Correlations that make electrons heavier are left out."], "structure": {"cell": {"a": 4.482, "b": 13.304, "c": 4.544}, "sites": [["Sr", "2a", 0, 0, 0], ["Au", "4i", 0, 0.327, 0], ["Au", "4j", 0, 0.1764, 0.5], ["Si", "4j", 0, 0.4072, 0.5]], "relaxed_in": "r²SCAN", "starting_structure": "a calculated one from the Alexandria database"}, "values": {"plasma_frequency_eV": 5.75, "rms_fermi_velocity_1e5_m_per_s": 7.95, "resistivity_times_mean_free_path_1e-16_ohm_m2": 13.0, "lowest_plasma_frequency_eV": 5.46, "highest_plasma_frequency_eV": 6.01, "resistivity_times_mean_free_path_along_best_axis_1e-16_ohm_m2": 12.4, "resistivity_times_mean_free_path_along_worst_axis_1e-16_ohm_m2": 13.4}, "ground_state": {"method": "r²SCAN", "program": "dft", "energy_above_hull_meV_per_atom": 14, "magnetic_order": "none"}, "notes_on_the_results": {"notes": ["The plasma frequency is 6.01 eV along a, 5.76 along c and 5.46 along b, with a root mean square of 5.75. On their own k-mesh, these sums have 0.39 states per eV and atom at the Fermi level.", "The resistivity times λ is 12.4 × 10⁻¹⁶ Ω m² along a, 13.2 along c and 13.4 along b, with a harmonic mean of 13.0."]}, "run_times": {"this_property": ["r²SCAN single point with band energies (7 atoms, 324 k-points, bands at 102 k-points): 21 s on 4 vCPUs (AMD EPYC).", "r²SCAN single point with band energies, 7 runs (7 atoms, 324 k-points): from 9 s (bands at 261 k-points) to 14 s (bands at 320 k-points) on 16 vCPUs (AMD EPYC), summing to 85 s.", "BoltzTraP2, band interpolation and Boltzmann transport, 4 runs (7 atoms, 4 bands): from 12 s (650 irreducible k-points) to 26 s (1,708 irreducible k-points) on 4 vCPUs (AMD EPYC), summing to 65 s.", "Together these used 28 vCPU-minutes."]}}